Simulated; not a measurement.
{"formula": "ThNBr", "space_group": "P4/nmm", "property": "point defect", "of": {"defect": "Br vacancy"}, "method": {"name": "DD-RSH-CAM supercell at one k-point, with the atoms held where r²SCAN+rVV10 left them after a search in PBEsol, and corrected for its size", "program": "VASP 6.6.1, with our DFT code for the band gap and the permittivities, and pydefect 0.10.1 for the correction", "known_error": "Seven anion vacancies' levels were 0.2 eV from measured ones on average."}, "notes": ["Charges from +1 to −1 were calculated, in a supercell of 48 atoms whose images lie 11.2 Å apart. There, at one mean-value k-point, away from Γ, VASP relaxed five defect structures with PBEsol, and then, with r²SCAN+rVV10, the best at each charge that the defect held. A relaxation stops, often at its first step in the second functional, once it is predicted to gain under 4 meV more in the first or 8 meV in the second, and that gain is counted. One that runs out of steps may have up to 50 meV left. The size correction (after Kumagai and Oba) uses a static permittivity of 11 to 25 by axis.", "The remaining notes are on the crystal's structure and ground state.", "The gap in r²SCAN+rVV10 is typically 20 to 30% too narrow, by our tests."], "caution": "Some of these results are doubtful; see the notes after them.", "values": {"host_band_gap_eV": 4.15, "stable_charges": [1, 0, -1], "further_charges_may_be_stable": true, "transition_levels": [{"charges": "+1/0", "above_valence_band_eV": 3.18, "below_conduction_band_eV": 0.97}, {"charges": "0/-1", "above_valence_band_eV": 3.86, "below_conduction_band_eV": 0.29}]}, "structure": {"origin_choice": 2, "cell": {"a": 4.093, "c": 7.585}, "sites": [["Th", "2c", 0.25, 0.25, 0.1514], ["N", "2a", 0.75, 0.25, 0], ["Br", "2c", 0.25, 0.25, 0.6334]], "relaxed_in": "r²SCAN+rVV10", "starting_structure": "a calculated one from the Materials Project"}, "ground_state": {"method": "r²SCAN+rVV10", "program": "our DFT code", "energy_above_hull_meV_per_atom": 0, "magnetic_order": "none"}, "notes_on_the_results": {"notes": ["VASP then ran DD-RSH-CAM on three of the defect's structures and on the perfect cell, with the atoms held. Those are the states that were stable in r²SCAN or might become so, and the hybrid hasn't tested any other charge. The valence-band top is the perfect cell's highest level, moved by r²SCAN's step from its k-point to the true top, and the gap of 4.2 eV is DD-RSH-CAM's by our DFT code. These values leave out spin–orbit coupling, which hardly changes the ground state's gap. DD-RSH-CAM's share of exact exchange falls from 100% at short range to 17% at long range, which is the inverse of the crystal's electronic permittivity, and is half way between at 0.4 Å. Where a band edge is made of f levels, DD-RSH-CAM's gap can be far too wide. In our tests of CeO₂ and ThO₂, whose f shells are empty, it is 5.0 and 7.3 eV, where HSE06 gives 3.6 and 6.1.", "As the Fermi level rises through the gap, the defect's charge goes from +1 to 0, then −1. (+1/0) lies 3.18 eV above the valence-band top and 0.97 eV below the conduction-band bottom. (0/−1) lies 3.86 eV above the valence-band top and 0.29 eV below the conduction-band bottom.", "Counting from the valence-band top, the study from r²SCAN+rVV10's energies, in HSE06's gap of 3.6 eV, has (+1/0) at 2.76 eV; (0/−1) at 3.48 eV. That puts (+1/0) 0.87 eV and (0/−1) 0.15 eV below HSE06's conduction-band bottom.", "At a charge of +1, its 6 nearest Th (at first 3.32 to 3.93 Å away) move about 0.05 Å outwards, its 4 nearest N (at first 3.45 Å away) move about 0.1 Å inwards, and its 4 nearest Br (at first 3.53 Å away) move about 0.15 Å inwards. At a charge of 0, with one unpaired electron and 63% of the atoms' spin on four Th, its 6 nearest Th (at first 3.32 to 3.93 Å away) move by under 0.05 Å on average, its 4 nearest N (at first 3.45 Å away) move by under 0.05 Å on average, and its 4 nearest Br (at first 3.53 Å away) move about 0.1 Å inwards. At a charge of −1, its 6 nearest Th (at first 3.32 to 3.93 Å away) move about 0.05 Å inwards, its 4 nearest N (at first 3.45 Å away) move about 0.05 Å outwards, and its 4 nearest Br (at first 3.53 Å away) move about 0.1 Å inwards.", "Much of the conduction-band bottom lies on Th, whose 5f levels r²SCAN+rVV10 misplaces, so the defect's levels are less sure than usual.", "The study in r²SCAN has these doubts, which the hybrid hasn't tested. With the Fermi level at the valence-band top, N on Br's site and a distant vacancy of N together cost 2.2 eV less, so there this vacancy may turn into such a pair.", "The remaining notes are on the crystal's structure and ground state.", "The crystal's strongest bonds, judged by their lengths, formed layers before its relaxation, and now form a three-dimensional network."]}, "run_times": {"this_property": ["Our DFT code, r²SCAN DFPT permittivity and Born charges with their ground state (6 atoms, 64 k-points, further k-points of its own for the field's response): 13 s on 4 vCPUs (AMD EPYC).", "Our DFT code, RPA@r²SCAN dielectric matrix at one q-point with its ground state (6 atoms, 4 k-points, 1,141 empty bands, 150 eV screening cutoff): 7 s on 16 vCPUs (AMD EPYC).", "Our DFT code, DD-RSH-CAM single point (6 atoms, 64 k-points): 17 s on 16 vCPUs (AMD EPYC).", "Our DFT code, DD-RSH-CAM's screened stand-in single point with band energies (6 atoms, 64 k-points, bands at 1 k-point): 21 s on 16 vCPUs (AMD EPYC).", "Our DFT code, r²SCAN single point, 2 runs (6 atoms): 5 s (64 k-points) and 7 s (294 k-points) on 4 vCPUs (AMD EPYC).", "Our DFT code, r²SCAN single point with band energies, 2 runs (6 atoms, 64 k-points): 6 s (bands at 10 k-points) and 8 s (bands at 67 k-points) on 4 vCPUs (AMD EPYC).", "Our DFT code, HSE06 single point with band energies (6 atoms, 64 k-points, bands at 1 k-point): 24 s on 16 vCPUs (AMD EPYC).", "Our DFT code, r²SCAN single point with band energies (6 atoms, 144 k-points, bands at 4 k-points): 8 s on 4 vCPUs (AMD EPYC).", "Our DFT code, r²SCAN DFPT Γ-point phonons, permittivity and Born charges with their ground state (6 atoms, 64 k-points, further k-points of its own for the field's response): 33 s on 4 vCPUs (AMD EPYC).", "pydefect, finite-size charge corrections, 7 runs: 2 to 3 s each on 4 vCPUs (AMD EPYC), summing to 15 s.", "Its runs, timed or not, include those on the perfect crystal, and the semilocal search for the defect's structures."]}}